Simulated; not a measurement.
{"formula": "Y3SnC", "space_group": "Pm-3m", "property": "pair of antisites", "of": {"defect": "Sn and Y on each other's sites", "charge": 0}, "method": {"name": "r²SCAN supercell, relaxed in a fixed cell", "program": "dft", "known_error": "It wasn't checked against measurement; in our tests larger cells changed it by up to 0.52 eV, and may change it by more where the two atoms aren't neighbours or leave their sites."}, "notes": ["Two nearby atoms of unlike elements, from among Sn and Y, were exchanged in a supercell of 50 atoms that repeats every 10.9 Å, and all atoms were relaxed in the fixed cell.", "The values leave out spin–orbit coupling."], "caution": "Some of these results are doubtful; see the notes after them.", "structure": {"cell": {"a": 4.887}, "sites": [["Y", "3c", 0, 0.5, 0.5], ["Sn", "1a", 0, 0, 0], ["C", "1b", 0.5, 0.5, 0.5]], "relaxed_in": "r²SCAN", "starting_structure": "a calculated one from the Materials Project"}, "values": {"energy_to_exchange_two_nearby_atoms_eV": 6.02}, "ground_state": {"method": "r²SCAN", "program": "dft", "energy_above_hull_meV_per_atom": 0, "magnetic_order": "none"}, "notes_on_the_results": {"notes": ["The pair is Sn–Y (3.46 Å), whose exchange takes 6.02 eV.", "The mean distance to the atoms that were nearest to each site goes from 3.46 to 3.45 Å with Y on Sn's site (11 Y and 1 Sn, which end at 3.10 to 3.62 Å) and from 2.44 to 2.52 Å with Sn on Y's site (2 C). Those atoms are each site's nearest before the swap, and needn't be so afterwards.", "One Sn lies 6.0 Å away, about as far as the supercell reaches, yet its bond to one Y, which is 6.0 Å from the defect, goes from 3.46 to 3.34 Å. So the distortion may be that of the defect and its copies together, and a lone one's may differ. A learned potential (PET-OMat) gave DFT its first guess, and found no other low minimum by pushing the atoms around this pair, leaving aside any in which it goes back."]}, "run_times": {"this_property": ["The learned potential PET-OMat, relaxations of a supercell with an antisite pair (50 atoms, 1 defect position): 16 s on 16 vCPUs (Intel Xeon).", "r²SCAN relaxation in a fixed cell, 2 runs (50 atoms, 18 k-points): 46 s (5 steps) and 78 s (7 steps) on 16 vCPUs (AMD EPYC).", "r²SCAN single point, 2 runs (5 atoms): 10 s (180 k-points) and 36 s (1,440 k-points) on 4 vCPUs (AMD EPYC).", "r²SCAN single point (50 atoms, 144 k-points): 2.8 min on 16 vCPUs (AMD EPYC).", "Together these used 85 vCPU-minutes.", "Its runs, timed or not, include those on the perfect crystal."]}}